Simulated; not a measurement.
{"formula": "MgRu2Sn", "space_group": "Fm-3m", "property": "Mössbauer parameters", "of": {"nucleus": "119Sn"}, "method": {"name": "r²SCAN", "program": "dft", "known_error": "In our tests its isomer shifts missed 27 measured ones by 0.12 mm/s on average, and its splittings were typically a quarter off, and too large for tin(II)."}, "notes": ["The parameters are for atoms at rest. Velocities are for the γ ray of 23.87 keV.", "The hyperfine field rests on the calculated magnetic order, leaves out its orbital and dipolar parts, and isn't given as a value. At Sb in Pd₂MnSb it was 15% too large (Phys. Rev. C 13, OSTI 7362589).", "The isomer shift is against CaSnO₃ or SnO₂, from the density at the nucleus by a straight line that is fitted to the measured shifts of 27 sites. How well it ranks similar crystals hasn't been tested.", "The values leave out spin–orbit coupling."], "caution": "The crystal's structure or ground state is in some doubt; see the notes after the results.", "values": {"sites": {"Sn": {"isomer_shift_mm_per_s": 1.2, "quadrupole_splitting_mm_per_s": 0, "contact_hyperfine_field_T": null}}}, "structure": {"cell": {"a": 6.289}, "sites": [["Mg", "4a", 0, 0, 0], ["Ru", "8c", 0.25, 0.25, 0.25], ["Sn", "4b", 0.5, 0.5, 0.5]], "relaxed_in": "r²SCAN", "starting_structure": "a calculated one from the Open Quantum Materials Database"}, "ground_state": {"method": "r²SCAN", "program": "dft", "energy_above_hull_meV_per_atom": 41, "magnetic_order": "ferromagnetic", "kind_of_order_is_decided_in_this_method": false}, "notes_on_the_results": {"notes": ["At Sn the calculation gives a contact hyperfine field of −4.4 T, counted as positive along the crystal's net spin moment.", "By Löwdin's projections, Sn's valence shell holds 1.30 s and 2.96 p electrons. These counts move charge from anions to cations, so they compare only between sites with like neighbours, and to about 0.03 electron. In a few test crystals an s electron was worth about +3.6 mm/s of shift, and a p electron −0.4.", "The remaining notes are on the crystal's structure and ground state.", "The magnetic order is undecided, since the lowest states are too close to rank with confidence. DFT often gives a metal weak moments that the real one lacks, so this one's may not be real."]}, "run_times": {"this_property": ["r²SCAN single point with electric field gradients (4 atoms, 25×25×25 k-mesh, spin-polarised): 35 s on 16 vCPUs (AMD EPYC).", "r²SCAN single point with electric field gradients (4 atoms, 18×18×18 k-mesh, spin-polarised): 48 s on 4 vCPUs (AMD EPYC).", "r²SCAN single point (4 atoms, 15×15×15 k-mesh, spin-polarised): 17 s on 4 vCPUs (AMD EPYC).", "Together these used 14 vCPU-minutes."]}}